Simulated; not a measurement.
{"formula": "TaIr2", "space_group": "C2/m", "property": "Bader charges", "method": {"name": "r²SCAN, with Bader's analysis of the density", "program": "our DFT code", "known_error": "In our tests on over 100 crystals, our DFT code's and VASP's mean charges of an element differed by 0.01 e in the median, and by about 0.3 e at most, in perchlorates, where our DFT code's match a calculation with all the electrons."}, "notes": ["Sites are numbered by element in the order of the structure's list, and are given only where an element's atoms differ by 0.05 e or more.", "A Bader charge is not an oxidation state: in a salt it's usually smaller, and in an alloy it also counts how the atoms share the space.", "Our own script averages the atoms' charges, and gives any maximum of the density on a bond between two like atoms of a non-metal or metalloid to those atoms.", "Electrons between the atoms, as in an electride, count as an atom's unless the density has a maximum there.", "The values leave out spin–orbit coupling."], "caution": "The crystal's structure or ground state is in some doubt; see the notes after the results.", "structure": {"cell": {"a": 8.756, "b": 3.958, "c": 5.514, "beta": 105.92}, "sites": [["Ta", "4i", 0.3491, 0, 0.1918], ["Ir", "2a", 0, 0, 0], ["Ir", "2c", 0, 0, 0.5], ["Ir", "4i", 0.3281, 0, 0.682]], "relaxed_in": "r²SCAN", "starting_structure": "a calculated one from the Alexandria database"}, "values": {"mean_charges_e": {"Ta": 1.66, "Ir": -0.83}, "charges_of_unlike_sites_e": {"Ir1": -0.86, "Ir2": -0.63, "Ir3": -0.92}, "mean_basin_volumes_Å3": {"Ta": 11.8, "Ir": 17.1}}, "ground_state": {"method": "r²SCAN", "program": "our DFT code", "energy_above_hull_meV_per_atom": 60, "magnetic_order": "none"}, "notes_on_the_results": {"notes": ["The remaining notes are on the crystal's structure and ground state.", "The crystal lies 60 meV per atom above another structure of this formula, one from our own calculations in space group I4_1/amd."]}, "run_times": {"this_property": ["Our DFT code, r²SCAN single point with Bader charges (6 atoms, 972 k-points): 59 s on 4 vCPUs (Intel Xeon)."]}}